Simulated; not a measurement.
{"formula": "AgGe2AsS6", "space_group": "C2/c", "property": "Bader charges", "method": {"name": "r²SCAN, with Bader's analysis of the density", "program": "our DFT code", "known_error": "In our tests on over 100 crystals, our DFT code's and VASP's mean charges of an element differed by 0.01 e in the median, and by about 0.3 e at most, in perchlorates, where our DFT code's match a calculation with all the electrons."}, "notes": ["Sites are numbered by element in the order of the structure's list, and are given only where an element's atoms differ by 0.05 e or more.", "A Bader charge is not an oxidation state: in a salt it's usually smaller, and in an alloy it also counts how the atoms share the space.", "Our own script averages the atoms' charges, and gives any maximum of the density on a bond between two like atoms of a non-metal or metalloid to those atoms.", "The remaining notes are on the crystal's structure and ground state.", "r²SCAN puts Cu's and Ag's filled d levels too high, so such a compound's gap is typically 0.6 to 1.1 eV too narrow, and can close."], "structure": {"cell": {"a": 12.806, "b": 10.756, "c": 6.914, "beta": 109.82}, "sites": [["Ag", "4e", 0, 0.2194, 0.25], ["Ge", "8f", 0.2202, 0.4074, 0.1926], ["As", "4e", 0, 0.7635, 0.25], ["S", "8f", 0.098, 0.0955, 0.6267], ["S", "8f", 0.1441, 0.4513, 0.4417], ["S", "8f", 0.1514, 0.2178, 0.111]], "relaxed_in": "r²SCAN", "starting_structure": "a calculated one from the Alexandria database"}, "values": {"mean_charges_e": {"Ag": 0.48, "Ge": 1.38, "As": 0.93, "S": -0.7}, "charges_of_unlike_sites_e": {"S1": -0.64, "S2": -0.74, "S3": -0.7}, "mean_basin_volumes_Å3": {"Ag": 19.6, "Ge": 13.2, "As": 20.1, "S": 26.3}}, "ground_state": {"method": "r²SCAN", "program": "our DFT code", "energy_above_hull_meV_per_atom": 88, "magnetic_order": "none"}, "run_times": {"this_property": ["Our DFT code, r²SCAN single point with Bader charges (20 atoms, 108 k-points): 16 s on 16 vCPUs (AMD EPYC)."]}}